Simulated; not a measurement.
{"formula": "Cs2SeBr4Cl2", "space_group": "I4/mmm", "property": "refractive index and optical absorption", "method": {"name": "r²SCAN+rVV10 by independent particles, moved to HSE06's gap, without excitons, local fields, phonons or spin–orbit coupling", "program": "dft", "known_error": "In our tests on 54 crystals with direct gaps over 1.2 eV, it missed the refractive index measured below the gap by 3% on average, while Abbe numbers were about a quarter too high, and absorption near the edge was often only half the measured."}, "notes": ["The onsets share the error of HSE06's gap. In our tests on 150 semiconductors to which it gave 1 to 4 eV, HSE06 missed the measured gap by 0.3 eV on average, and was up to about 1 eV too narrow in ionic ones.", "Coordinates of k are in the reciprocal axes of the conventional cell.", "The remaining notes are on the crystal's structure and ground state.", "The gap of a halide in r²SCAN+rVV10 is typically 25 to 35% too narrow, by our tests."], "caution": "Some of these results are doubtful; see the notes after them.", "values": {"refractive_index_at_long_wavelengths": 2.22, "electronic_permittivity": 4.92, "refractive_index_at_589_nm": 2.44, "refractive_index_at_589_nm_by_polarisation": {"across c": 2.54, "along c": 2.21}, "birefringence_at_long_wavelengths": 0.198, "birefringence_at_589_nm": 0.334, "abbe_number": null, "onset_of_direct_absorption_at_1_per_μm_eV": 2.92, "onset_above_band_gap_eV": 0.38, "onset_of_direct_absorption_at_10_per_μm_eV": 3.0, "direct_absorption_at_589_nm_per_μm": 0, "efficiency_of_an_ideal_solar_cell_0.5_μm_thick_by_direct_absorption_percent": 4.7}, "structure": {"cell": {"a": 7.415, "c": 10.645}, "sites": [["Cs", "4d", 0, 0.5, 0.25], ["Se", "2a", 0, 0, 0], ["Br", "8h", 0.2467, 0.2467, 0], ["Cl", "4e", 0, 0, 0.2281]], "relaxed_in": "r²SCAN+rVV10", "starting_structure": "a calculated one from the Alexandria database"}, "ground_state": {"method": "r²SCAN+rVV10", "program": "dft", "energy_above_hull_meV_per_atom": 4, "magnetic_order": "none"}, "notes_on_the_results": {"notes": ["Every transition is moved up by 0.56 eV, which makes the least direct gap 2.92 eV, as in HSE06. The band gap in HSE06 is 2.54 eV, and without phonons nothing is absorbed between the two.", "The transition across r²SCAN+rVV10's least direct gap, at the zone-boundary point k = (0.5, 0, 0.5), is allowed: its Kane energy 2|p|²/m is 1.01 eV, as a mean over polarisations (1.5 across c and 0.00 along c). Another strong transition lies only 0.07 eV higher, and isn't counted.", "The polarisations' onsets lie close together: their spread, from where one reaches 1 per μm to where all do, is 0.07 eV.", "Up to 10 eV, the mean ε₂, smoothed by 0.1 eV, has peaks of 6.6 at 3.4 eV, 8.8 at 4.2 eV and 4.6 at 8.8 eV.", "The mean index rises by 0.2511 from 656 to 486 nm, for an Abbe number of 5.7, which doesn't count, since with phonons the crystal would absorb some of that light across its indirect gap.", "Sunlight (AM1.5G) offers 5.7 mA/cm² above the band gap of 2.54 eV, of which a film 500 nm thick on a mirror, with no reflection at its front, absorbs 2.3 by direct transitions. With only the radiative loss of a perfect absorber with that gap, a film's efficiency would be 4.7%. With so indirect a gap a real film also absorbs with a phonon's help, as silicon does, and could be far more efficient."]}, "run_times": {"this_property": ["HSE06 single point with band energies (9 atoms, 3×3×3 k-mesh, bands at 5 k-points): 12 s on 16 vCPUs (AMD EPYC).", "r²SCAN+rVV10 single point with independent-particle optics (9 atoms, 75 k-points, 89 bands, k·p interpolation between the k-points): 27 s on 4 vCPUs (AMD EPYC).", "r²SCAN+rVV10 single point with independent-particle optics (9 atoms, 75 k-points, 1 k-point for the optics, 19 empty bands): 20 s on 4 vCPUs (Intel Xeon).", "Together these used 6.3 vCPU-minutes."]}}